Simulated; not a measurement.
{"formula": "HgSb2", "space_group": "P-3m1", "property": "phonon-limited electrical resistivity", "method": {"name": "Harmonic phonons and their coupling to the electrons by linear response in r²SCAN, without spin–orbit coupling, and then the Boltzmann equation, whose result our own script scales to the converged plasma energy", "program": "dft", "known_error": "In our tests it gave 0.35 to 1.6 times the measured resistivities of 37 compounds, and typically 0.85 times."}, "notes": ["The mesh of phonons stands for a supercell 13 Å wide. The electrons' smearing of 0.4 eV, with which the phonons were calculated, can hide a weak charge-density wave. For the sums over the Fermi surface, the phonons and their coupling were interpolated onto a much denser mesh.", "The resistivity that is given without an axis is the inverse of the conductivity's mean over directions, the mean free path is a mean too, and the plasma energy a root mean square.", "Spin–orbit coupling is left out, which may matter with Hg.", "In our tests on 20 superconductors, λ in r²SCAN was typically 1.5 times the value inferred from experiment."], "caution": "Some of these results are doubtful; see the notes after them.", "structure": {"cell": {"a": 4.219, "c": 5.557}, "sites": [["Hg", "1a", 0, 0, 0], ["Sb", "2d", "1/3", "2/3", 0.3512]], "relaxed_in": "r²SCAN+rVV10", "starting_structure": "a calculated one, made by putting other elements into a structure from the Materials Project or the Crystallography Open Database and relaxing it with the learned potential PET-OMat"}, "values": {"resistivity_300K_microohm_cm": 35, "resistivity_by_axis_300K_microohm_cm": {"a": 39, "c": 29}, "resistivity_rise_300K_percent_per_K": 0.34, "resistivity_77K_microohm_cm": 8.0, "resistivity_of_8nm_wire_along_best_of_three_axes_300K_microohm_cm": 49, "current_weighted_mean_free_path_300K_nm": 5.9, "drude_lifetime_300K_fs": 5.4, "electronic_thermal_conductivity_by_wiedemann_franz_300K_W_per_m_K": 21, "plasma_energy_eV": 5.1, "plasma_energy_by_axis_eV": {"a": 4.8, "c": 5.6}, "root_mean_square_fermi_speed_1e6_m_per_s": 1.0, "states_of_both_spins_at_fermi_level_per_eV_per_atom": 0.3, "electron_phonon_coupling_lambda": 0.78, "transport_electron_phonon_coupling": 0.76, "phonon_energy_below_which_half_of_the_transport_coupling_lies_meV": 5.6, "phonon_energy_below_which_half_of_the_resistivity_at_77K_lies_meV": 5.2}, "ground_state": {"method": "r²SCAN+rVV10", "program": "dft", "energy_above_hull_meV_per_atom": 41, "magnetic_order": "none"}, "notes_on_the_results": {"notes": ["A separate calculation in PBEsol, with spin–orbit coupling, gave 23 μΩ cm at 300 K, so either value may be well off.", "The values aren't for the structure given, but for the one to which it relaxes again in r²SCAN without dispersion forces, where its volume is 4.3% larger.", "The density of states is averaged over much less than 0.1 eV, and a mean over that range differs from it.", "In μΩ cm, the resistivity is 1207 times the transport coupling, λ_tr, over the square of the plasma energy in eV, times 0.99 for how fully 300 K excites the phonons, and times 1.00 for the rest: the current favours the states that scatter least, and the bands change within kT of the Fermi level. The rise with temperature and the value at 77 K are by Ziman's formula, which at 77 K lay 10 to 80% above the full Boltzmann equation in our tests.", "The wire is a square one along c, the best of three directions at right angles, whose walls scatter every electron diffusely. Wires in other directions may differ: in our two tests on cubic metals, they gave up to 7% more in NiAl, and about twice as much in ReO₃.", "The mean free path isn't scaled to the converged plasma energy, and its convergence with the mesh for the Fermi surface wasn't checked. With an eighth of the points on the mesh for the Fermi surface, the resistivity comes out within 1%, and the wire's differs by under 1%. The full mesh's density of states is within 3% of the converged one. The phonons' own mesh wasn't refined. At q = (0.5, 0, 0) and q = (0.5, 0, 0.5) in the reciprocal axes of the cell that is given, where a distortion would double the primitive cell, the phonons are merely interpolated, so an instability there could be missed."]}, "run_times": {"this_property": ["r²SCAN single point (3 atoms, 144 k-points): 5 s on 4 vCPUs (Intel Xeon 6975P-C).", "r²SCAN relaxation, 2 runs (3 atoms): 24 s (2,916 k-points, 6 steps) and 32 s (525 k-points, 8 steps) on 4 vCPUs (AMD EPYC).", "r²SCAN DFPT electron–phonon coupling with its ground state, Boltzmann resistivity and Eliashberg equations (3 atoms, 486 k-points, 18-point q-mesh, 9,216-point fine k- and q-mesh): 11 min on 16 vCPUs (AMD EPYC).", "Together these used 3.0 vCPU-hours."]}}